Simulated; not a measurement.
{"formula": "Sr2Cu2Zn", "space_group": "Immm", "property": "phonon-limited electrical resistivity", "method": {"name": "Harmonic phonons and their coupling to the electrons by linear response in r²SCAN, without spin–orbit coupling, and then the Boltzmann equation, whose result our own script scales to the converged plasma energy", "program": "dft", "known_error": "In our tests it gave 0.35 to 1.6 times the measured resistivities of 37 compounds, and typically 0.85 times."}, "notes": ["The mesh of phonons stands for a supercell 11 Å wide. The electrons' smearing of 0.4 eV, with which the phonons were calculated, can hide a weak charge-density wave. For the sums over the Fermi surface, the phonons and their coupling were interpolated onto a much denser mesh.", "The resistivity that is given without an axis is the inverse of the conductivity's mean over directions, the mean free path is a mean too, and the plasma energy a root mean square.", "In our tests on 20 superconductors, λ in r²SCAN was typically 1.5 times the value inferred from experiment."], "values": {"resistivity_300K_microohm_cm": 27, "resistivity_by_axis_300K_microohm_cm": {"a": 17, "b": 32, "c": 53}, "resistivity_rise_300K_percent_per_K": 0.34, "resistivity_77K_microohm_cm": 5.9, "resistivity_of_8nm_wire_along_best_of_three_axes_300K_microohm_cm": 24, "current_weighted_mean_free_path_300K_nm": 6.9, "drude_lifetime_300K_fs": 11, "electronic_thermal_conductivity_by_wiedemann_franz_300K_W_per_m_K": 27, "plasma_energy_eV": 4.1, "plasma_energy_by_axis_eV": {"a": 5.1, "b": 3.9, "c": 3.0}, "root_mean_square_fermi_speed_1e6_m_per_s": 0.56, "states_of_both_spins_at_fermi_level_per_eV_per_atom": 0.49, "electron_phonon_coupling_lambda": 0.4, "transport_electron_phonon_coupling": 0.4, "phonon_energy_below_which_half_of_the_transport_coupling_lies_meV": 8.9, "phonon_energy_below_which_half_of_the_resistivity_at_77K_lies_meV": 8.4}, "structure": {"cell": {"a": 4.275, "b": 6.058, "c": 9.546}, "sites": [["Sr", "4i", 0, 0, 0.314], ["Cu", "4g", 0, 0.2042, 0], ["Zn", "2b", 0, 0.5, 0.5]], "relaxed_in": "r²SCAN", "starting_structure": "a calculated one from the Alexandria database"}, "ground_state": {"method": "r²SCAN", "program": "dft", "energy_above_hull_meV_per_atom": 40, "magnetic_order": "none"}, "notes_on_the_results": {"notes": ["In μΩ cm, the resistivity is 1207 times the transport coupling, λ_tr, over the square of the plasma energy in eV, times 0.99 for how fully 300 K excites the phonons, and times 0.95 for the rest: the current favours the states that scatter least, and the bands change within kT of the Fermi level. The rise with temperature and the value at 77 K are by Ziman's formula, which at 77 K lay 10 to 80% above the full Boltzmann equation in our tests.", "The wire is a square one along a, the best of three directions at right angles, whose walls scatter every electron diffusely. Wires in other directions may differ: in our two tests on cubic metals, they gave up to 7% more in NiAl, and about twice as much in ReO₃.", "The mean free path isn't scaled to the converged plasma energy, and its convergence with the mesh for the Fermi surface wasn't checked. With an eighth of the points on the mesh for the Fermi surface, the resistivity comes out 3% higher, and changes by up to 5% along single directions, and the wire's differs by 1%. The full mesh's density of states is within 3% of the converged one. The phonons' own mesh wasn't refined. At q = (0.5, 0, 0.5) and q = (0.5, 0.5, 0) in the reciprocal axes of the cell that is given, where a distortion would double the primitive cell, the phonons are merely interpolated, so an instability there could be missed."]}, "run_times": {"this_property": ["r²SCAN single point, 2 runs (5 atoms): 6 s (72 k-points) and 15 s (768 k-points) on 4 vCPUs (Intel Xeon).", "r²SCAN relaxation (5 atoms, 288 k-points, 3 steps): 13 s on 4 vCPUs (Intel Xeon).", "r²SCAN DFPT electron–phonon coupling with its ground state, Boltzmann resistivity and Eliashberg equations (5 atoms, 324 k-points, 12-point q-mesh, 6,144-point fine k- and q-mesh): 24 min on 60 vCPUs (Intel Xeon).", "Together these used 24 vCPU-hours."]}}